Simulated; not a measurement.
{"formula": "LaAuS2", "space_group": "Pbcm", "property": "band gap under pressure", "method": {"name": "r²SCAN, from cells of slightly less and more volume with the shape and atoms relaxed, at 0 K", "program": "dft", "known_error": "In our tests of r²SCAN on nine mostly stiff crystals without moments, the gap's dE/d ln V was on average 1.0 eV from the measured one and its dE/dP 7 meV per GPa, though a soft crystal's error per GPa can be many times that."}, "notes": ["The slopes leave out spin–orbit coupling, which can change them.", "The remaining notes are on the crystal's structure and ground state.", "The gap in r²SCAN is typically 20 to 30% too narrow, by our tests."], "caution": "Some of these results are doubtful; see the notes after them.", "values": {"gap_slope_with_pressure_meV_per_GPa": null, "gap_slope_with_log_volume_eV": null, "least_direct_gap_slope_with_log_volume_eV": 5.8, "hydrostatic_bulk_modulus_GPa": 49.6}, "structure": {"cell": {"a": 6.344, "b": 7.392, "c": 7.866}, "sites": [["La", "4d", 0.1612, 0.0373, 0.25], ["Au", "4c", 0.4963, 0.25, 0], ["S", "4c", 0.9234, 0.25, 0], ["S", "4d", 0.3947, 0.4047, 0.25]], "relaxed_in": "r²SCAN", "starting_structure": "a calculated one from the Open Quantum Materials Database"}, "ground_state": {"method": "r²SCAN", "program": "dft", "energy_above_hull_meV_per_atom": 42, "band_gap_eV": 1.6, "band_gap_with_spin_orbit_eV": 1.53, "magnetic_order": "none"}, "notes_on_the_results": {"notes": ["With 2% less and more volume (steps of 0.02 in ln V), and the shape and atoms relaxed, the pressure changes by +1.09 and −0.89 GPa, which is a bulk modulus of 49.6 GPa. Each 1% of volume changes a by 0.67%, b by 0.25% and c by 0.08%.", "The r²SCAN gap changes by −103 meV when squeezed and by +71 meV when stretched. Those make no single slope, as the bottom of the conduction bands moves to another k-point when squeezed. The squeezed side alone gives a dE/d ln V of 5.13 eV and the stretched side 3.54, and neither counts as a result.", "The least direct gap changes by −115 meV when squeezed and by +117 meV when stretched, so its dE/d ln V is 5.80 eV and its dE/dP is −117.0 meV per GPa.", "The remaining notes are on the crystal's structure and ground state.", "The crystal's relaxation began in space group P2_1/c with 16 atoms in the primitive cell, and ended within 0.03 Å of the higher symmetry of space group Pbcm.", "Another structure of this formula, one from Alexandria in space group Pnnm, lies 28 meV per atom below the crystal."]}, "run_times": {"this_property": ["r²SCAN relaxation in a fixed cell, 8 runs (16 atoms, 120 k-points): from 13 s (3 steps) to 47 s (5 steps) on 16 vCPUs (Intel Xeon), summing to 3.7 min.", "r²SCAN single point with band energies, 3 runs (16 atoms, 36 k-points, bands at 47 k-points): 11 to 12 s each on 16 vCPUs (Intel Xeon), summing to 35 s.", "Together these used 69 vCPU-minutes."]}}